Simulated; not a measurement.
{"formula": "AgZn2BO4", "space_group": "I-42m", "property": "infrared spectrum", "method": {"name": "r²SCAN, from the harmonic vibrations at Γ and the Born charges", "program": "dft", "known_error": "In our tests of r²SCAN on 200 measured infrared and Raman lines of 41 crystals, half of the frequencies were within 1.6% and nine in ten within 7%, soft ones worst, but no intensity was compared with a measurement."}, "notes": ["By symmetry, the optical modes are 2A1 + 2B1, seen in Raman spectra alone; 4B2 + 6E, seen in both Raman and infrared spectra; and A2, seen in neither.", "Only a few kinds of bond are examined in naming a mode's motion, so it may also stretch others.", "The lines are at their harmonic, transverse frequencies. Stability away from Γ wasn't calculated. Intensities are areas, averaged over directions and for a mole of the formula as it's written. A relative one has the largest as 100, and is null where symmetry forbids the line. Brackets give the direction of the field that is absorbed. Only the main shares of the kinetic energy are given.", "The remaining notes are on the crystal's structure and ground state.", "r²SCAN puts Cu's and Ag's filled d levels too high, so such a compound's gap is typically 0.8 to 1.5 eV too narrow, and can close."], "values": {"infrared_active_lines": 10, "strongest_line_cm-1": 869, "its_intensity_km_per_mol": 2425, "total_intensity_km_per_mol": 5474, "highest_polar_longitudinal_frequency_cm-1": 972, "lines": [{"frequency_cm-1": 83, "symmetry": "E (⊥ c)", "relative_intensity": 0, "raman_active": true, "kinetic_energy": "Ag 52%, Zn 33%"}, {"frequency_cm-1": 102, "symmetry": "B2 (∥ c)", "relative_intensity": 0, "raman_active": true, "kinetic_energy": "Ag 65%, Zn 23%"}, {"frequency_cm-1": 140, "symmetry": "B1", "relative_intensity": null, "raman_active": true, "kinetic_energy": "Zn 99%"}, {"frequency_cm-1": 208, "symmetry": "E (⊥ c)", "relative_intensity": 0, "raman_active": true, "kinetic_energy": "Zn 96%"}, {"frequency_cm-1": 247, "symmetry": "B2 (∥ c)", "relative_intensity": 25, "raman_active": true, "kinetic_energy": "O 60%, Zn 34%", "motion": "shifts BO₄ groups"}, {"frequency_cm-1": 288, "symmetry": "E (⊥ c)", "relative_intensity": 32, "raman_active": true, "kinetic_energy": "O 77%"}, {"frequency_cm-1": 371, "symmetry": "E (⊥ c)", "relative_intensity": 21, "raman_active": true, "kinetic_energy": "O 74%, Zn 22%", "motion": "stretches Zn–O"}, {"frequency_cm-1": 474, "symmetry": "A2", "relative_intensity": null, "raman_active": false, "kinetic_energy": "O 100%", "motion": "turns BO₄ groups"}, {"frequency_cm-1": 476, "symmetry": "A1", "relative_intensity": null, "raman_active": true, "kinetic_energy": "O 100%", "motion": "bends BO₄ groups"}, {"frequency_cm-1": 555, "symmetry": "B1", "relative_intensity": null, "raman_active": true, "kinetic_energy": "O 99%", "motion": "bends BO₄ groups"}, {"frequency_cm-1": 620, "symmetry": "B2 (∥ c)", "relative_intensity": 0, "raman_active": true, "kinetic_energy": "O 93%", "motion": "bends BO₄ groups"}, {"frequency_cm-1": 652, "symmetry": "E (⊥ c)", "relative_intensity": 0, "raman_active": true, "kinetic_energy": "O 96%", "motion": "bends BO₄ groups"}, {"frequency_cm-1": 814, "symmetry": "A1", "relative_intensity": null, "raman_active": true, "kinetic_energy": "O 100%", "motion": "stretches B–O symmetrically"}, {"frequency_cm-1": 851, "symmetry": "B2 (∥ c)", "relative_intensity": 46, "raman_active": true, "kinetic_energy": "B 83%, O 17%", "motion": "stretches B–O antisymmetrically"}, {"frequency_cm-1": 869, "symmetry": "E (⊥ c)", "relative_intensity": 100, "raman_active": true, "kinetic_energy": "B 83%, O 17%", "motion": "stretches B–O antisymmetrically"}]}, "structure": {"cell": {"a": 4.756, "c": 7.341}, "sites": [["Ag", "2a", 0, 0, 0], ["Zn", "4d", 0, 0.5, 0.25], ["B", "2b", 0, 0, 0.5], ["O", "8i", 0.1784, 0.1784, 0.3807]], "relaxed_in": "r²SCAN", "starting_structure": "a calculated one from the Alexandria database"}, "ground_state": {"method": "r²SCAN", "program": "dft", "energy_above_hull_meV_per_atom": 45, "magnetic_order": "none"}, "notes_on_the_results": {"notes": ["The Born charges, as means over directions and each element's atoms, are 1.25 for Ag, 2.24 for Zn, 2.53 for B and −2.07 for O. A line's dipole needn't follow from the mean Born charges, since their principal values run from −2.65 to −1.69 for O."]}, "run_times": {"this_property": ["r²SCAN DFPT Γ-point phonons, permittivity and Born charges with their ground state (8 atoms, 200 k-points, further k-points of its own for the field's response): 80 s on 4 vCPUs (Intel Xeon Platinum 8259CL)."]}}